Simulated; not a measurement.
{"formula": "SmMn7O12", "space_group": "Im-3", "property": "plasma frequency and Fermi velocity", "method": {"name": "r²SCAN+U (U = 1.7 eV on Mn)", "program": "Our DFT code and BoltzTraP2 26.3.1", "known_error": "In our tests on 28 metals, its plasma frequencies missed the measured ones by 13% in the median and were mostly too high, most of all in the magnets Fe and FeSn, at 1.7 and 2.6 times the measured."}, "notes": ["BoltzTraP2 interpolated the bands from 148 irreducible k-points. The sums over the Fermi surface are at 300 K, without spin–orbit coupling. The plasma frequency is Drude's, unscreened. All electrons are taken to have one mean free path λ, which isn't calculated. Correlations that make electrons heavier are left out.", "These figures depend on the U, and this method can leave a real Mott insulator metallic.", "These are the figures of the magnetic order that is given, and can change much with that order.", "The remaining notes are on the crystal's structure and ground state.", "Sm is calculated as trivalent, with its 4f electrons held in the core, so their moment and levels are left out. Its PAW file is pslibrary's, regenerated with an added f projector that was set by agreement with VASP.", "r²SCAN+U can choose the wrong magnetic order, or give one to a crystal that really has none."], "caution": "The crystal's structure or ground state is in some doubt; see the notes after the results.", "values": {"plasma_frequency_eV": 2.44, "rms_fermi_velocity_1e5_m_per_s": 3.94, "resistivity_times_mean_free_path_1e-16_ohm_m2": 35.7, "spin_polarisation_of_current_percent": 100}, "structure": {"cell": {"a": 7.451}, "sites": [["Sm", "2a", 0, 0, 0], ["Mn", "6b", 0, 0.5, 0.5], ["Mn", "8c", 0.25, 0.25, 0.25], ["O", "24g", 0, 0.1742, 0.3062]], "relaxed_in": "r²SCAN+U (U = 1.7 eV on Mn)", "starting_structure": "a calculated one from the Open Quantum Materials Database"}, "ground_state": {"method": "r²SCAN+U", "program": "our DFT code", "energy_above_hull_meV_per_atom": 27, "magnetic_order_without_4f_moments": "ferromagnetic", "kind_of_order_is_decided_in_this_method": false}, "notes_on_the_results": {"notes": ["The mean plasma frequency is 2.44 eV for the majority spin and 0.00 eV for the minority spin, which add in squares. In these sums the two spins have 0.15 and 0.00 states per eV and atom. With one relaxation time, the current's spin polarisation is 100%, in favour of the majority spin.", "The remaining notes are on the crystal's structure and ground state.", "The Mn ions lie on a symmetry axis and, by a rough count from the net moment, may have their d level partly filled, and no run started from a Jahn–Teller distortion that alternates from ion to ion. So r²SCAN+U could have missed a gap that needs such a distortion, or an order of the orbitals or charges.", "The crystal comes out as a metal with its U, which suits insulators: a U favours moments, and an order of charges or orbitals that would open a gap can be missed."]}, "run_times": {"this_property": ["Our DFT code, r²SCAN+U single point with band energies, 5 runs (20 atoms, 8×8×8 k-mesh, spin-polarised): from 15 s (bands at 24 k-points) to 66 s (bands at 320 k-points) on 16 vCPUs (AMD EPYC), summing to 2.9 min.", "BoltzTraP2, band interpolation and Boltzmann transport, 3 runs (20 atoms, 8 bands): from 3 s (24 irreducible k-points) to 4 s (148 irreducible k-points) on 4 vCPUs (Intel Xeon), summing to 10 s.", "Together these used 47 vCPU-minutes."]}}